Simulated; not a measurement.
{"series": "H that leaves one passivated site, to end in a back bond (at H120, a dangling bond on Si, backed by three Si) in a stack of Si₂N₂O on Si(001), by the charge", "what_changes": "the charge", "about": "These values are gathered from the members' own records, and the series may have further members that aren't given here. A pair of members is compared in the methods that have both. The methods disagree on it if two put it in opposite orders, each by more than any stated margin, and it's otherwise too close to tell if one is within that margin. Signs are counted likewise. A percentage is null where the mean size is within the margin. Agreement between methods doesn't show that they're right.", "quantities": [{"quantity": "the barrier from the start, in eV", "methods_and_checks": ["Plane-wave PAW DFT, with waves that fade out about a cutoff of 510 eV and end at 561, the one k-point (¼, ¼, ¼) and 0.01 eV of Gaussian smearing. A learned potential proposed each route, and r²SCAN and HSE06 each relaxed its ends and its elastic band, unless a member's note says otherwise. The other hybrids are single points on HSE06's path, and the other functionals on r²SCAN's. Each member has its own lowest route, so the partner atoms can differ, as well as what the series changes. A route has a start and an end. Each is this route's own local minimum, with the reactants or the products side by side, and their lowest form can lie well under it. Against 10 measured activation energies of H₂'s reaction with dangling bonds and of the H's loss, with zero-point terms, HSE06 was 0.35 eV off on average (16% of their size). That missed our marks, but beat predicting no change between like cases. The others' mean misses were: HISS 0.36 eV (17%), r²SCAN 0.39 eV (18%). At the Si and Ge of a channel, its barriers counted from H₂ in the gas were on average 0.33 eV too low (21%), and its energies to free an H atom 0.48 eV too high (18%). Some of the measured barriers count from H₂ dissolved in the oxide, which could move that first error by 0.1 eV (6%) either way. Those are all in Si, SiGe, SiC or SiO₂, and no other material's, passivant's or step's energy was checked."], "members": [{"member": "−1", "note": "It breaks Si2–Si8. It forms Si2–H245. The hybrids' values are single points on r²SCAN's path. In HSE06, HISS and r²SCAN throughout the step a carrier stays in the stack's own bands, or on atoms further from the site, so the reacting atoms have another charge than the cell's, and the energies have no correction.", "HSE06": 1.7, "HISS": 1.85, "r²SCAN": 1.64}, {"member": "no added charge", "note": "It breaks Si2–Si8. It forms Si2–H245.", "HSE06": 1.68, "HISS": 1.84, "r²SCAN": 1.63, "RPBE": 1.54}], "agreement": {"margin": 0.05, "all methods": {"on_each_member's_sign": {"agree": 2, "disagree": 0}, "on_each_pair's_order": {"agree": 0, "disagree": 0, "too_close_to_tell": 1}}, "HISS against HSE06": {"on_each_member's_sign": {"agree": 2, "disagree": 0}, "on_each_pair's_order": {"agree": 0, "disagree": 0, "too_close_to_tell": 1}, "mean_difference": 0.155, "mean_absolute_difference_as_percent_of_the_mean_size": 9.2, "mean_absolute_difference_in_changes_between_members_as_percent_of_their_mean_size": null}, "r²SCAN against HSE06": {"on_each_member's_sign": {"agree": 2, "disagree": 0}, "on_each_pair's_order": {"agree": 0, "disagree": 0, "too_close_to_tell": 1}, "mean_difference": -0.055, "mean_absolute_difference_as_percent_of_the_mean_size": 3.3, "mean_absolute_difference_in_changes_between_members_as_percent_of_their_mean_size": null}}}, {"quantity": "the reverse barrier, in eV", "methods_and_checks": ["Plane-wave PAW DFT, with waves that fade out about a cutoff of 510 eV and end at 561, the one k-point (¼, ¼, ¼) and 0.01 eV of Gaussian smearing. A learned potential proposed each route, and r²SCAN and HSE06 each relaxed its ends and its elastic band, unless a member's note says otherwise. The other hybrids are single points on HSE06's path, and the other functionals on r²SCAN's. Each member has its own lowest route, so the partner atoms can differ, as well as what the series changes. A route has a start and an end. Each is this route's own local minimum, with the reactants or the products side by side, and their lowest form can lie well under it. Against 10 measured activation energies of H₂'s reaction with dangling bonds and of the H's loss, with zero-point terms, HSE06 was 0.35 eV off on average (16% of their size). That missed our marks, but beat predicting no change between like cases. The others' mean misses were: HISS 0.36 eV (17%), r²SCAN 0.39 eV (18%). At the Si and Ge of a channel, its barriers counted from H₂ in the gas were on average 0.33 eV too low (21%), and its energies to free an H atom 0.48 eV too high (18%). Some of the measured barriers count from H₂ dissolved in the oxide, which could move that first error by 0.1 eV (6%) either way. Those are all in Si, SiGe, SiC or SiO₂, and no other material's, passivant's or step's energy was checked."], "members": [{"member": "−1", "note": "It breaks Si2–Si8. It forms Si2–H245. The hybrids' values are single points on r²SCAN's path. In HSE06, HISS and r²SCAN throughout the step a carrier stays in the stack's own bands, or on atoms further from the site, so the reacting atoms have another charge than the cell's, and the energies have no correction.", "HSE06": 0.27, "HISS": 0.33, "r²SCAN": 0.24}, {"member": "no added charge", "note": "It breaks Si2–Si8. It forms Si2–H245.", "HSE06": 0.26, "HISS": 0.33, "r²SCAN": 0.23, "RPBE": 0.21}], "agreement": {"margin": 0.05, "all methods": {"on_each_member's_sign": {"agree": 2, "disagree": 0}, "on_each_pair's_order": {"agree": 0, "disagree": 0, "too_close_to_tell": 1}}, "HISS against HSE06": {"on_each_member's_sign": {"agree": 2, "disagree": 0}, "on_each_pair's_order": {"agree": 0, "disagree": 0, "too_close_to_tell": 1}, "mean_difference": 0.065, "mean_absolute_difference_as_percent_of_the_mean_size": 24.5, "mean_absolute_difference_in_changes_between_members_as_percent_of_their_mean_size": null}, "r²SCAN against HSE06": {"on_each_member's_sign": {"agree": 2, "disagree": 0}, "on_each_pair's_order": {"agree": 0, "disagree": 0, "too_close_to_tell": 1}, "mean_difference": -0.03, "mean_absolute_difference_as_percent_of_the_mean_size": 11.3, "mean_absolute_difference_in_changes_between_members_as_percent_of_their_mean_size": null}}}, {"quantity": "the reaction energy, in eV", "methods_and_checks": ["Plane-wave PAW DFT, with waves that fade out about a cutoff of 510 eV and end at 561, the one k-point (¼, ¼, ¼) and 0.01 eV of Gaussian smearing. A learned potential proposed each route, and r²SCAN and HSE06 each relaxed its ends and its elastic band, unless a member's note says otherwise. The other hybrids are single points on HSE06's path, and the other functionals on r²SCAN's. Each member has its own lowest route, so the partner atoms can differ, as well as what the series changes. A route has a start and an end. Each is this route's own local minimum, with the reactants or the products side by side, and their lowest form can lie well under it. Against 10 measured activation energies of H₂'s reaction with dangling bonds and of the H's loss, with zero-point terms, HSE06 was 0.35 eV off on average (16% of their size). That missed our marks, but beat predicting no change between like cases. The others' mean misses were: HISS 0.36 eV (17%), r²SCAN 0.39 eV (18%). At the Si and Ge of a channel, its barriers counted from H₂ in the gas were on average 0.33 eV too low (21%), and its energies to free an H atom 0.48 eV too high (18%). Some of the measured barriers count from H₂ dissolved in the oxide, which could move that first error by 0.1 eV (6%) either way. Those are all in Si, SiGe, SiC or SiO₂, and no other material's, passivant's or step's energy was checked."], "members": [{"member": "−1", "note": "It breaks Si2–Si8. It forms Si2–H245. The hybrids' values are single points on r²SCAN's path. In HSE06, HISS and r²SCAN throughout the step a carrier stays in the stack's own bands, or on atoms further from the site, so the reacting atoms have another charge than the cell's, and the energies have no correction.", "HSE06": 1.43, "HISS": 1.52, "r²SCAN": 1.4}, {"member": "no added charge", "note": "It breaks Si2–Si8. It forms Si2–H245.", "HSE06": 1.42, "HISS": 1.51, "r²SCAN": 1.39, "RPBE": 1.34}], "agreement": {"margin": 0.05, "all methods": {"on_each_member's_sign": {"agree": 2, "disagree": 0}, "on_each_pair's_order": {"agree": 0, "disagree": 0, "too_close_to_tell": 1}}, "HISS against HSE06": {"on_each_member's_sign": {"agree": 2, "disagree": 0}, "on_each_pair's_order": {"agree": 0, "disagree": 0, "too_close_to_tell": 1}, "mean_difference": 0.09, "mean_absolute_difference_as_percent_of_the_mean_size": 6.3, "mean_absolute_difference_in_changes_between_members_as_percent_of_their_mean_size": null}, "r²SCAN against HSE06": {"on_each_member's_sign": {"agree": 2, "disagree": 0}, "on_each_pair's_order": {"agree": 0, "disagree": 0, "too_close_to_tell": 1}, "mean_difference": -0.03, "mean_absolute_difference_as_percent_of_the_mean_size": 2.1, "mean_absolute_difference_in_changes_between_members_as_percent_of_their_mean_size": null}}}]}